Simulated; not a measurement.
{"formula": "Nb(O2)F5", "space_group": "Imm2", "property": "refractive index and optical absorption", "method": {"name": "r²SCAN+rVV10 by independent particles, moved to HSE06's gap, without excitons, local fields, phonons or spin–orbit coupling", "program": "dft", "known_error": "We have no test on magnets, and in our tests on 54 other crystals with direct gaps over 1.2 eV, it missed the refractive index measured below the gap by 3% on average."}, "notes": ["In a magnet one shift for all transitions is crude, and those within an ion's own shell, which colour many such crystals, are missing. Local fields would lower the index and the absorption most for light polarised perpendicular to its chains.", "The onsets share the error of HSE06's gap. We have no test on such magnets, and in our tests on 44 magnetic insulators of 3d metals HSE06 missed the measured gap by 0.7 eV on average.", "The remaining notes are on the crystal's structure and ground state.", "Where the moments lie on non-metals, the gap in r²SCAN+rVV10 can be far narrower than a hybrid functional's.", "r²SCAN+rVV10 can choose the wrong magnetic order, or give one to a crystal that really has none."], "values": {"refractive_index_at_long_wavelengths": 1.53, "electronic_permittivity": 2.34, "refractive_index_at_589_nm": 1.55, "refractive_index_at_589_nm_by_polarisation": {"along a": 1.55, "along b": 1.55, "along c": 1.54}, "birefringence_at_long_wavelengths": 0.01, "birefringence_at_589_nm": 0.012, "abbe_number": 49, "onset_of_direct_absorption_at_1_per_μm_eV": 4.62, "onset_above_band_gap_eV": 0.33, "onset_of_direct_absorption_at_10_per_μm_eV": 7.66, "direct_absorption_at_589_nm_per_μm": 0, "efficiency_of_an_ideal_solar_cell_0.5_μm_thick_by_direct_absorption_percent": 0.0}, "structure": {"cell": {"a": 7.069, "b": 8.04, "c": 4.24}, "sites": [["Nb", "2a", 0, 0, 0], ["O", "2b", 0, 0.5, 0.073], ["O", "2b", 0, 0.5, 0.7883], ["F", "2a", 0, 0, 0.4474], ["F", "8e", 0.1815, 0.1598, 0.9106]], "relaxed_in": "r²SCAN+rVV10", "starting_structure": "a calculated one from the Alexandria database"}, "ground_state": {"method": "r²SCAN+rVV10", "program": "dft", "energy_above_hull_meV_per_atom": 67, "magnetic_order": "antiferromagnetic"}, "notes_on_the_results": {"notes": ["Every transition is moved up by 1.45 eV, which makes the least direct gap 4.30 eV, as in HSE06. That is also its band gap.", "The transition across r²SCAN+rVV10's least direct gap is forbidden or nearly so: its Kane energy 2|p|²/m is under 0.01 eV. No transition at that point up to 3.0 eV higher has a mean Kane energy of 1 eV.", "Direct absorption that is under 1 per μm, but can still matter in a thick piece, begins at the least direct gap of 4.30 eV.", "Some polarisation reaches 1 per μm at 4.59 eV, and at 4.73 eV all of them do, a spread of 0.13 eV. By axis, it is first reached at 4.62 eV along a, 4.73 eV along b and 4.59 eV along c.", "Up to 11 eV, the mean ε₂, smoothed by 0.1 eV, has peaks of 0.19 at 4.8 eV, 5.5 at 8.5 eV and 1.3 at 10.0 eV."]}, "run_times": {"this_property": ["HSE06 single point with band energies (16 atoms, 45 k-points, bands at 6 k-points, spin-polarised): 92 s on 16 vCPUs (AMD EPYC).", "r²SCAN+rVV10 single point with independent-particle optics, 2 runs (16 atoms, 180 k-points, spin-polarised): 29 s (1 k-point for the optics, 37 empty bands) and 8.7 min (61 empty bands, k·p interpolation between the k-points) on 16 vCPUs (AMD EPYC).", "Together these used 2.9 vCPU-hours."]}}